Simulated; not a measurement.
{"formula": "C38H36", "space_group": "P-1", "property": "orbital make-up of the electronic states", "method": {"name": "r²SCAN+rVV10, with Löwdin's projections of the states", "program": "our DFT code", "known_error": "In our tests on 61 crystals, our DFT code and VASP agreed within 0.05 eV on a centre and 1 point on a share nine times in ten, but another choice of orbitals often changes a share by 10 to 60% of itself, and typically moves a centre by 0.1 eV, or by 0.3 for an early metal's d and 0.7 for a metal's p."}, "notes": ["Our DFT code projects the states on free atoms' orbitals, made orthogonal by Löwdin's method, and our own script averages over energy, so counts and shares are approximate.", "A shell's centre is the mean energy of the middle 80% of its filled states, over all its element's atoms, and its marks are the means around their 10% and 90% points. Its count includes its share of the bonds, so a formally empty shell has one too.", "Energies are from the valence-band top, and states are counted down to −12 eV, or −17 for C 2p. A shell may have gaps between its marks, so its centre is a mean and needn't be a level. Weight in a distant band can pull a mark far out, and the centre too.", "The shares of the highest filled and the lowest empty state are means over any states that are degenerate with them. Those within 0.3 eV can differ, since a flatter band nearby can outweigh that state.", "The rest of the states lies in shells that aren't named, such as most elements' outer s, or in no orbital, as between the atoms."], "caution": "The crystal's structure or ground state is in some doubt; see the notes after the results.", "values": {"filled_shells": {"C 2p": {"electrons_per_atom": 3.1, "centre_eV": -5.8, "lower_mark_eV": -11.9, "upper_mark_eV": -2.0}, "H 1s": {"electrons_per_atom": 0.7, "centre_eV": -6.01, "lower_mark_eV": -10.7, "upper_mark_eV": -3.5}}, "shares_within_0.3_eV_of_the_valence_band_top_percent": {"C 2p": 97, "H 1s": 2, "the rest": 1}, "shares_within_0.3_eV_of_the_conduction_band_bottom_percent": {"C 2p": 96, "H 1s": 1, "the rest": 2}, "shares_of_the_highest_filled_state_percent": {"C 2p": 97, "H 1s": 2, "the rest": 1}, "shares_of_the_lowest_empty_state_percent": {"C 2p": 96, "H 1s": 1, "the rest": 2}}, "structure": {"cell": {"a": 6.138, "b": 7.636, "c": 15.049, "alpha": 93.8, "beta": 96.67, "gamma": 107.08}, "sites": [["C", "2i", 0.0016, 0.4523, 0.2549], ["C", "2i", 0.0158, 0.7904, 0.6159], ["C", "2i", 0.0832, 0.9361, 0.1501], ["C", "2i", 0.0903, 0.8318, 0.0721], ["C", "2i", 0.107, 0.1956, 0.3127], ["C", "2i", 0.1243, 0.5356, 0.6744], ["C", "2i", 0.1135, 0.3201, 0.2477], ["C", "2i", 0.1294, 0.6584, 0.6096], ["C", "2i", 0.2535, 0.3957, 0.6723], ["C", "2i", 0.2375, 0.0618, 0.31], ["C", "2i", 0.2517, 0.962, 0.2254], ["C", "2i", 0.2628, 0.7486, 0.0659], ["C", "2i", 0.2683, 0.6351, 0.9814], ["C", "2i", 0.3428, 0.0311, 0.3883], ["C", "2i", 0.398, 0.4014, 0.5966], ["C", "2i", 0.4282, 0.8812, 0.2186], ["C", "2i", 0.4325, 0.7765, 0.1404], ["C", "2i", 0.4405, 0.7404, 0.9235], ["C", "2i", 0.444, 0.0096, 0.4621], ["H", "2i", 0.0118, 0.5496, 0.2049], ["H", "2i", 0.0245, 0.8862, 0.5653], ["H", "2i", 0.042, 0.1871, 0.9853], ["H", "2i", 0.0566, 0.005, 0.8462], ["H", "2i", 0.1298, 0.2579, 0.6704], ["H", "2i", 0.0967, 0.5886, 0.942], ["H", "2i", 0.2119, 0.3152, 0.1926], ["H", "2i", 0.2249, 0.6533, 0.5538], ["H", "2i", 0.2912, 0.3666, 0.5309], ["H", "2i", 0.311, 0.511, 0.999], ["H", "2i", 0.3653, 0.4171, 0.737], ["H", "2i", 0.3965, 0.8609, 0.9019], ["H", "2i", 0.3859, 0.2108, 0.0391], ["H", "2i", 0.4421, 0.6535, 0.8631], ["H", "2i", 0.4295, 0.2849, 0.8634], ["H", "2i", 0.4379, 0.0975, 0.7245], ["H", "2i", 0.4961, 0.3037, 0.6035], ["H", "2i", 0.479, 0.4621, 0.4026]], "relaxed_in": "r²SCAN+rVV10", "starting_structure": "a measured one from the Crystallography Open Database"}, "ground_state": {"method": "r²SCAN+rVV10", "program": "our DFT code", "energy_above_hull_meV_per_atom": 170, "magnetic_order": "none"}, "notes_on_the_results": {"notes": ["The remaining notes are on the crystal's structure and ground state.", "In our tests on crystals of molecules, so narrow a gap in r²SCAN+rVV10 was typically 25 to 40% narrower than HSE06's, which may itself be too narrow."]}, "run_times": {"this_property": ["Our DFT code, r²SCAN+rVV10 single point with density of states (74 atoms, 60 k-points, 320-point k-mesh for the density of states): 4.3 min on 16 vCPUs (Intel Xeon)."]}}